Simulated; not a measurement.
{"formula": "BaNdMn2O5", "space_group": "P4/mmm", "property": "optical response and colour of a metal", "method": {"name": "r²SCAN+U (U = 1.7 eV on Mn)", "program": "our DFT code", "known_error": "In our tests on 21 metals, its reflectance near 633 nm missed the measured one by 4 percentage points in the median, but by 19 to 28 in copper, TiN and AuAl₂, and in an earlier test by 38 in VN."}, "notes": ["The spectrum is that of independent particles, without local fields or spin–orbit coupling. The free electrons' damping isn't calculated, but taken as 0.1 eV. The transitions between bands are smeared by 0.1 eV, and their lifetimes, which would smooth peaks and dips, are left out.", "A reflectance is a flat surface's at normal incidence, and the colour is that of its mirror reflection in daylight. They and ε are means over polarisations. The film is free-standing and has that mean ε, and the sunlight is AM1.5G. The sphere is far smaller than the wavelength, and a value for a range is a mean over photon energy. The dip is the lowest clear local minimum from 390 to 750 nm, and its place is only rough.", "These are the figures of the magnetic order that is given, and can change much with that order. The plasma energy and colour can be far off if the moments are false. The 4f electrons of Nd are held in the core, so every transition from or to them is missing.", "The lowest plasmon is taken as the first energy at which ε₁ rises through zero with an ε₂ under 2, or under 5 if that zero is sharp. The strongest peak of energy loss can lie far higher.", "The remaining notes are on the crystal's structure and ground state.", "Nd is calculated as trivalent, with its 4f electrons held in the core, so their moment and levels are left out. Its PAW file is pslibrary's, regenerated with an added f projector that was set by agreement with VASP.", "r²SCAN+U can choose the wrong magnetic order, or give one to a crystal that really has none."], "caution": "The crystal's structure or ground state is in some doubt; see the notes after the results.", "structure": {"cell": {"a": 3.981, "c": 7.709}, "sites": [["Ba", "1a", 0, 0, 0], ["Nd", "1b", 0, 0, 0.5], ["Mn", "2h", 0.5, 0.5, 0.2614], ["O", "1c", 0.5, 0.5, 0], ["O", "4i", 0, 0.5, 0.3057]], "relaxed_in": "r²SCAN+U (U = 1.7 eV on Mn)", "starting_structure": "a calculated one from the Materials Project"}, "values": {"unscreened_plasma_energy_of_free_electrons_eV": 2.64, "least_unscreened_plasma_energy_over_polarisations_eV": 0.03, "polarisation_of_plasmon_and_onset": "across c", "lowest_plasmon_eV": 1.49, "interband_onset_eV": 3.02, "width_of_clear_window_above_plasmon_eV": 1.53, "reflectance_percent": {"450 nm": 14, "550 nm": 11, "633 nm": 8, "650 nm": 8}, "permittivity_at_633_nm": {"ε1": 3.4, "ε2": 0.18}, "dip_in_reflectance": {"wavelength_nm": 730, "reflectance_percent": 6}, "interband_ε2": {"0.5 eV": 0.0, "0.75 eV": 0.0, "1 eV": 0.0, "1.25 eV": 0.23, "1.5 eV": 0.23, "2 eV": 0.1, "3 eV": 0.73, "5 eV": 1.3}, "colour_CIELAB": {"L*": 39, "a*": -2, "b*": -9, "C*": 9}, "sunlight_absorbed_by_an_opaque_piece_percent": 73, "daylight_through_a_10_nm_film_percent": 94, "width_of_hyperbolic_range_eV": 1.05, "absorption_of_a_small_sphere_in_water_um2_per_um3": {"400 to 700 nm": 2.1, "700 to 1350 nm": 18}, "mean_interband_ε2_from_800_to_2500_nm": 0.1}, "ground_state": {"method": "r²SCAN+U", "program": "our DFT code", "energy_above_hull_meV_per_atom": 0, "magnetic_order_without_4f_moments": "antiferromagnetic", "kind_of_order_is_decided_in_this_method": false}, "notes_on_the_results": {"notes": ["The free electrons' plasma energy is 2.64 eV (3.2 across c and 0.0 along c). The plasmon is given for light polarised across c, where the crystal conducts best. With the transitions between bands, the lowest plasmon lies at 1.49 eV, where that polarisation's ε₁ rises through zero and ε₂, with the free electrons' part, is 0.64. By axis, the lowest plasmons are: 1.49 eV across c and none under 8 eV along c.", "Up to 8 eV, the mean ε₂ of the transitions between bands has local peaks of 0.30 at 1.4 eV, 3.5 at 3.6 eV and 3.7 at 6.6 eV. For light polarised across c, the ε₂ of the transitions between bands first reaches 1 at 3.02 eV. It stays under 1 from the plasmon up to 3.02 eV, which is a clear window of 1.53 eV.", "At 633 nm, by axis, ε is 2.3 + 0.24i across c and 5.5 + 0.04i along c. Depending on the polarisation, it reflects 4% across c and 16% along c, a contrast of 12 points.", "Between 0.5 and 5 eV, a small sphere of it in water absorbs with its most prominent peak at 1.11 eV, where its cross-section for each volume is 95 μm² per μm³ and ε is −3.5 + 0.83i for the polarisation that absorbs most. The sphere's plasmon needs ε₁ near −3.5 and a small ε₂.", "From 0.3 eV, the lowest energy that is looked at, to 1.35 eV the crystal is hyperbolic: ε₁ is negative for one polarisation and positive for another, and in both larger in size than ε₂. The loss matters least at 0.84 eV, where ε is −9.9 + 1.7i across c and 5.1 + 0.00i along c. Its upper end is set by the negative ε₁, and just beyond it ε is −0.81 + 0.85i across c.", "The remaining notes are on the crystal's structure and ground state.", "The Mn ions lie on a symmetry axis and, by a rough count from the net moment, may have their d level partly filled, and no run started from a Jahn–Teller distortion that alternates from ion to ion. So r²SCAN+U could have missed a gap that needs such a distortion, or an order of the orbitals or charges.", "The crystal comes out as a metal with its U, which suits insulators: a U favours moments, and an order of charges or orbitals that would open a gap can be missed."]}, "run_times": {"this_property": ["Our DFT code, r²SCAN+U single point with independent-particle optics (9 atoms, 810 k-points, 59 empty bands, spin-polarised): 56 min on 4 vCPUs (AMD EPYC)."]}}